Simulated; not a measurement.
{"material": "amorphous Hf₂Y₂O₇ on InGaAs₂", "family": "amorphous insulators on silicon, germanium and other cubic channels", "design": {"channel": "InGaAs2", "host": "Hf", "guest": "Y", "share": 0.5, "nitrogen": 0}, "what": "one cell of amorphous Hf₂Y₂O₇", "formula": "Hf18Y18O63", "method": "Quenched from the melt with the learned potential PET-MAD, which also gave the vibrations, and relaxed with its cell in r²SCAN (our DFT code). The gap with vibrations is from one snapshot, so its difference from the gap at rest is noisy. A gap is at Γ. It passes over one filled level for every 20 anions, and up to as many empty ones that are spread over fewer than ten atoms. The optical permittivity is from r²SCAN in VASP.", "check_against_measurements": {"summary": "This method failed its check, against internal photoemission from one group on 12 channels and photoemission from seven groups on silicon. Between channels, a change in the insulator's conduction edge over the channel's valence edge was 0.68 eV off (root mean square), where 0.5 was allowed and predicting no change gives 0.70. A change of insulator was 0.69 eV off for electrons, against 0.64, and 0.87 for holes, against 0.92. Without silica, both were about twice as far off as predicting no change. Against internal photoemission, the conduction edges of insulators other than silica lay 0.5 eV too low on silicon, on average, and 0.5 eV too high on germanium. Barriers for holes were 0.7 eV too high on average, and Al₂O₃'s and HfO₂'s on silicon 0.9 to 2.3 eV too high. Nine of the alloy channels weren't compared, SiGe among them. The channel's gap, which the barrier for electrons subtracts, is unchecked, as are the density, the permittivity and the bonds.", "properties": {}}, "caveats": ["By our own rule, a cell is partly crystallised if its cations' strongest Bragg peak is over half a perfect crystal's. Glassy ones have 0.15 to 0.4 of it, and some lie between.", "The hybrid's gaps of these glasses can miss those of real films by about 2 eV either way. Silica's is 9.9 eV against a measured 8.9 (Afanas'ev and Stesmans, 2000)."], "quench_ps": 13.8, "partly_crystallised": false, "density_g_cm3": 7.275, "optical_permittivity_zz": 4.022, "gap_ev": {"r2scan": 4.697, "hse06": 5.717, "dielectric_dependent_pbe0": 6.449, "dielectric_dependent_pbe0_with_vibrations": 6.351}, "cations": {"Hf": {"anions_around": 6.222, "median_bond_angstrom": 2.099}, "Y": {"anions_around": 7.056, "median_bond_angstrom": 2.308}}, "largest_force_left_ev_angstrom": 0.038, "structure_from_learned_potential": {"lattice_angstrom": [[10.999, 0.0, 0.0], [0.0, 10.999, 0.0], [0.0, 0.0, 10.999]], "sites_fractional": [["O", 0.6221, 0.6913, 0.5034], ["Hf", 0.8174, 0.137, 0.0779], ["Hf", 0.3902, 0.9347, 0.0195], ["Hf", 0.5737, 0.9747, 0.2803], ["O", 0.3702, 0.7482, 0.0666], ["O", 0.0335, 0.6338, 0.4896], ["O", 0.832, 0.7654, 0.576], ["Hf", 0.9907, 0.9066, 0.2528], ["Hf", 0.2297, 0.6115, 0.7572], ["Y", 0.8353, 0.6353, 0.4125], ["O", 0.9952, 0.794, 0.0751], ["O", 0.9535, 0.4677, 0.3285], ["Hf", 0.1597, 0.1138, 0.0423], ["Y", 0.3255, 0.3163, 0.4939], ["O", 0.8501, 0.0246, 0.224], ["O", 0.3128, 0.3467, 0.8416], ["O", 0.408, 0.7098, 0.6748], ["O", 0.6048, 0.6588, 0.0226], ["Y", 0.5488, 0.2783, 0.2088], ["O", 0.6307, 0.0935, 0.161], ["Y", 0.7655, 0.2766, 0.7551], ["Hf", 0.6667, 0.983, 0.8493], ["O", 0.3759, 0.5684, 0.8703], ["O", 0.8948, 0.7136, 0.8373], ["O", 0.2842, 0.0597, 0.6757], ["Y", 0.7685, 0.6186, 0.7175], ["O", 0.8153, 0.4581, 0.8382], ["Y", 0.8284, 0.1154, 0.4098], ["O", 0.1185, 0.0555, 0.2195], ["Hf", 0.8288, 0.4095, 0.2132], ["O", 0.1754, 0.2957, 0.631], ["O", 0.0066, 0.9687, 0.7053], ["Y", 0.9688, 0.5591, 0.9359], ["O", 0.9823, 0.0807, 0.0043], ["O", 0.6119, 0.8031, 0.229], ["O", 0.2077, 0.5776, 0.1596], ["O", 0.7512, 0.1416, 0.8996], ["Hf", 0.5032, 0.7226, 0.8725], ["O", 0.326, 0.5015, 0.6198], ["O", 0.3793, 0.6399, 0.3726], ["O", 0.828, 0.5477, 0.0862], ["O", 0.2175, 0.1629, 0.4247], ["Y", 0.0915, 0.1162, 0.5939], ["O", 0.0867, 0.3992, 0.9644], ["O", 0.5816, 0.3339, 0.8427], ["O", 0.6864, 0.23, 0.5613], ["Hf", 0.3533, 0.1663, 0.8058], ["O", 0.8094, 0.4781, 0.5582], ["O", 0.6838, 0.9735, 0.4337], ["Hf", 0.6706, 0.8549, 0.577], ["O", 0.9867, 0.9674, 0.4287], ["O", 0.591, 0.5718, 0.8006], ["Y", 0.0293, 0.823, 0.5729], ["O", 0.0816, 0.5039, 0.7336], ["O", 0.4957, 0.3634, 0.3822], ["O", 0.7126, 0.3119, 0.089], ["O", 0.5566, 0.4683, 0.5919], ["O", 0.3681, 0.8566, 0.8456], ["O", 0.559, 0.8908, 0.97], ["Hf", 0.464, 0.4331, 0.7537], ["O", 0.1807, 0.4173, 0.4016], ["O", 0.1731, 0.7701, 0.7054], ["O", 0.1655, 0.1583, 0.8577], ["O", 0.4766, 0.0949, 0.4042], ["O", 0.8693, 0.7714, 0.2777], ["Y", 0.7689, 0.7641, 0.0969], ["Y", 0.0959, 0.2654, 0.2926], ["Y", 0.1771, 0.6094, 0.352], ["Y", 0.2679, 0.9917, 0.3488], ["O", 0.5139, 0.0735, 0.7821], ["Hf", 0.5456, 0.1037, 0.5861], ["Y", 0.656, 0.4688, 0.9748], ["O", 0.4769, 0.4454, 0.1113], ["Hf", 0.1049, 0.3229, 0.8009], ["O", 0.2216, 0.8888, 0.5093], ["Hf", 0.4598, 0.6145, 0.5313], ["O", 0.7968, 0.9215, 0.9704], ["Hf", 0.324, 0.8823, 0.6628], ["O", 0.3575, 0.1114, 0.9856], ["O", 0.9578, 0.2632, 0.7143], ["Hf", 0.6626, 0.3903, 0.4604], ["O", 0.6997, 0.5117, 0.316], ["O", 0.442, 0.2515, 0.6492], ["O", 0.1552, 0.8055, 0.265], ["O", 0.9763, 0.233, 0.4612], ["O", 0.6432, 0.803, 0.7617], ["O", 0.1525, 0.6514, 0.9261], ["Y", 0.9812, 0.8998, 0.891], ["O", 0.4892, 0.9204, 0.5783], ["O", 0.4044, 0.9591, 0.2056], ["O", 0.2231, 0.2659, 0.1323], ["Y", 0.4877, 0.6437, 0.193], ["Y", 0.277, 0.4347, 0.0352], ["Hf", 0.1793, 0.7453, 0.0822], ["O", 0.9298, 0.2593, 0.1701], ["O", 0.7297, 0.2765, 0.326], ["O", 0.1971, 0.9273, 0.015], ["O", 0.7077, 0.018, 0.6675], ["Y", 0.0154, 0.4226, 0.5398]]}, "structure_after_r2scan": {"lattice_angstrom": [[10.974, -0.008, 0.236], [-0.008, 10.968, -0.155], [0.236, -0.155, 11.046]], "sites_fractional": [["O", 0.6104, 0.6868, 0.4875], ["Hf", 0.8142, 0.1325, 0.0799], ["Hf", 0.3927, 0.9458, 0.0226], ["Hf", 0.5655, 0.9886, 0.284], ["O", 0.3717, 0.7586, 0.0557], ["O", 0.0381, 0.6284, 0.4943], ["O", 0.8241, 0.7597, 0.568], ["Hf", 0.978, 0.8999, 0.2484], ["Hf", 0.2348, 0.6168, 0.7517], ["Y", 0.849, 0.6293, 0.4091], ["O", 0.993, 0.795, 0.0743], ["O", 0.9806, 0.4766, 0.3003], ["Hf", 0.1515, 0.1126, 0.0438], ["Y", 0.3326, 0.2985, 0.4961], ["O", 0.8357, 0.0144, 0.221], ["O", 0.3148, 0.3475, 0.8442], ["O", 0.3876, 0.703, 0.6447], ["O", 0.6012, 0.6636, 0.0296], ["Y", 0.5582, 0.2904, 0.2255], ["O", 0.6228, 0.1009, 0.1598], ["Y", 0.7667, 0.272, 0.7622], ["Hf", 0.6735, 0.979, 0.8415], ["O", 0.3722, 0.5765, 0.8653], ["O", 0.8991, 0.7119, 0.8177], ["O", 0.2891, 0.0616, 0.6813], ["Y", 0.7616, 0.6144, 0.7128], ["O", 0.8125, 0.4597, 0.8347], ["Y", 0.8287, 0.1132, 0.4147], ["O", 0.1044, 0.0536, 0.2193], ["Hf", 0.8418, 0.4109, 0.2049], ["O", 0.1809, 0.2879, 0.6337], ["O", 0.9971, 0.9723, 0.7076], ["Y", 0.9658, 0.5635, 0.9249], ["O", 0.979, 0.0728, 0.0025], ["O", 0.5957, 0.8149, 0.2305], ["O", 0.2341, 0.5856, 0.1504], ["O", 0.753, 0.1375, 0.9026], ["Hf", 0.5022, 0.7255, 0.8819], ["O", 0.3383, 0.484, 0.6235], ["O", 0.366, 0.6375, 0.3696], ["O", 0.8277, 0.5488, 0.0824], ["O", 0.2149, 0.153, 0.421], ["Y", 0.0947, 0.1094, 0.5947], ["O", 0.0859, 0.4082, 0.9675], ["O", 0.5795, 0.3344, 0.8488], ["O", 0.6993, 0.2293, 0.5667], ["Hf", 0.3612, 0.1674, 0.8077], ["O", 0.8237, 0.4768, 0.5531], ["O", 0.6729, 0.9806, 0.4354], ["Hf", 0.6603, 0.8457, 0.5665], ["O", 0.9802, 0.9608, 0.4259], ["O", 0.5912, 0.5732, 0.8166], ["Y", 0.0217, 0.8196, 0.5801], ["O", 0.0905, 0.5018, 0.7358], ["O", 0.501, 0.404, 0.4044], ["O", 0.7188, 0.3148, 0.093], ["O", 0.5831, 0.4788, 0.6097], ["O", 0.3734, 0.8588, 0.8393], ["O", 0.5598, 0.8974, 0.9675], ["Hf", 0.4707, 0.4362, 0.7557], ["O", 0.1876, 0.4088, 0.41], ["O", 0.164, 0.7763, 0.714], ["O", 0.1671, 0.1598, 0.8639], ["O", 0.489, 0.1328, 0.407], ["O", 0.8568, 0.7671, 0.2773], ["Y", 0.757, 0.7715, 0.1023], ["Y", 0.0948, 0.2617, 0.2995], ["Y", 0.1679, 0.5925, 0.3418], ["Y", 0.2403, 0.9748, 0.3422], ["O", 0.524, 0.0768, 0.7813], ["Hf", 0.5553, 0.1024, 0.5864], ["Y", 0.6555, 0.4703, 0.9817], ["O", 0.4784, 0.4462, 0.1187], ["Hf", 0.1107, 0.3215, 0.8069], ["O", 0.2059, 0.9028, 0.5198], ["Hf", 0.4573, 0.5881, 0.5116], ["O", 0.7958, 0.9131, 0.9624], ["Hf", 0.3201, 0.8807, 0.6614], ["O", 0.3566, 0.1173, 0.986], ["O", 0.9624, 0.2675, 0.7232], ["Hf", 0.6788, 0.3898, 0.4719], ["O", 0.7218, 0.5004, 0.3222], ["O", 0.4515, 0.2531, 0.6512], ["O", 0.1444, 0.7997, 0.2623], ["O", 0.9759, 0.2332, 0.4689], ["O", 0.6342, 0.7984, 0.7516], ["O", 0.1479, 0.6607, 0.9211], ["Y", 0.986, 0.8911, 0.8856], ["O", 0.4841, 0.9251, 0.5722], ["O", 0.397, 0.97, 0.2108], ["O", 0.2139, 0.2663, 0.133], ["Y", 0.4649, 0.651, 0.1891], ["Y", 0.28, 0.425, 0.0361], ["Hf", 0.1797, 0.7473, 0.0763], ["O", 0.9313, 0.2484, 0.1736], ["O", 0.7322, 0.2712, 0.3299], ["O", 0.2011, 0.9291, 0.019], ["O", 0.7126, 0.0094, 0.6602], ["Y", 0.027, 0.4182, 0.5554]]}, "run_times": ["r²SCAN and HSE06 on the channel's crystal in our DFT code (8 atoms): 279 s on 16 vCPUs (AMD EPYC).", "melt, quench and vibrations of the glass with PET-MAD, 6 runs (99 atoms): 831 to 927 s each on 4 vCPUs (Intel Xeon).", "r²SCAN relaxation of the glass in our DFT code, 6 runs (99 atoms): 112 to 301 s each on 16 vCPUs (AMD EPYC, Intel Xeon).", "levels of the glass in our DFT code, once with HSE06 and twice with dielectric-dependent PBE0, 6 runs (99 atoms): 342 to 863 s each on 16 vCPUs (AMD EPYC, Intel Xeon).", "melt and quench of the insulator on the channel with PET-MAD, 10 runs (232 atoms): 540 to 1,072 s each on 16 vCPUs (AMD EPYC, Intel Xeon).", "r²SCAN relaxation of the stack in our DFT code, 10 runs (232 atoms): 358 to 1,232 s each on 16 vCPUs (AMD EPYC, Intel Xeon)."]}